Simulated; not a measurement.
{"formula": "Ba2Sr5Ca", "space_group": "Pbam", "property": "electric field gradients and quadrupole couplings", "method": {"name": "r²SCAN", "program": "dft", "known_error": "In our tests on 74 crystals, none a known magnet or with a U, 83 quadrupole couplings lay typically 10% from the measured ones, but small ones can be far off, and in four salts with nearly degenerate d orbitals Fe's Mössbauer splittings were mostly 1.6 to 3 times too large."}, "notes": ["The gradients are for atoms at rest. Vzz is the tensor's principal value of largest size. A coupling is the size of eQVzz/h, for the isotope's tabulated quadrupole moment Q (Stone, IAEA, INDC(NDS)-0833, 2021). A site's number counts its element's sites in the structure's order.", "The gradients are those of the magnetic state, whose order, uneven filling of the orbitals or slight distortion can give a site a gradient or an asymmetry that the structure's symmetry forbids. Where it makes a site's atoms differ, the largest is given. An NQR line leaves out the hyperfine field of that order, which would split it."], "caution": "Some of these results are doubtful; see the notes after them.", "values": {"sites": {"Ba": {"Vzz_1e21_V_per_m2": 1.83, "asymmetry": 0.48, "isotope": "137Ba", "quadrupole_coupling_size_MHz": 10.4, "highest_NQR_line_MHz": 5.42}, "Sr1": {"Vzz_1e21_V_per_m2": 1.83, "asymmetry": 0.71, "isotope": "87Sr", "quadrupole_coupling_size_MHz": 13.5, "highest_NQR_line_MHz": 2.16}, "Sr2": {"Vzz_1e21_V_per_m2": 1.08, "asymmetry": 0.63, "isotope": "87Sr", "quadrupole_coupling_size_MHz": 7.98, "highest_NQR_line_MHz": 1.29}, "Sr3": {"Vzz_1e21_V_per_m2": -1.42, "asymmetry": 0.93, "isotope": "87Sr", "quadrupole_coupling_size_MHz": 10.5, "highest_NQR_line_MHz": 1.62}, "Ca": {"Vzz_1e21_V_per_m2": -0.64, "asymmetry": 0.52, "isotope": "43Ca", "quadrupole_coupling_size_MHz": 0.635, "highest_NQR_line_MHz": 0.132}}}, "structure": {"cell": {"a": 9.584, "b": 19.454, "c": 4.905}, "sites": [["Ba", "4g", 0.244, 0.3784, 0], ["Sr", "2b", 0, 0, 0.5], ["Sr", "4g", 0.2582, 0.1213, 0], ["Sr", "4h", -0.0014, 0.7526, 0.5], ["Ca", "2d", 0, 0.5, 0.5]], "relaxed_in": "r²SCAN", "starting_structure": "a calculated one from the Alexandria database"}, "ground_state": {"method": "r²SCAN", "program": "dft", "energy_above_hull_meV_per_atom": 6, "magnetic_order": "ferromagnetic", "kind_of_order_is_decided_in_this_method": false}, "notes_on_the_results": {"notes": ["At Sr1, Sr2, Sr3 and Ca, a coarser mesh of k-points may change the gradient by up to a quarter, or by 0.04 × 10²¹ V/m² where it is small.", "Where the asymmetry is near 1, Vzz's sign and axis say little.", "The remaining notes are on the crystal's structure and ground state.", "The crystal's relaxation moved far from the starting structure.", "The magnetic order is undecided, since a rougher run with opposed spins, which are slight within the atomic spheres, ended near or below parallel spins and wasn't followed up. DFT often gives a metal weak moments that the real one lacks, so this one's may not be real."]}, "run_times": {"this_property": ["r²SCAN single point with electric field gradients, 2 runs (16 atoms, spin-polarised): 5.7 min (96 k-points) and 9.4 min (240 k-points) on 16 vCPUs (Intel Xeon)."]}}